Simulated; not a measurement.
{"formula": "Sc2NiOs3", "space_group": "R-3m", "property": "Mössbauer parameters", "of": {"nucleus": "189Os"}, "method": {"name": "r²SCAN", "program": "dft", "known_error": "These runs use's own PAW data, which differ from the ground state's."}, "notes": ["The parameters are for atoms at rest. Velocities are for the γ ray of 36.2 keV. The coupling is eQVzz, for the ground level's tabulated quadrupole moment Q of +860 mb (Stone, IAEA, INDC(NDS)-0833, 2021).", "The isomer shift is against a source of ¹⁸⁹Ir, from the density at the nucleus by a straight line that is fitted to the measured shifts of 5 sites. So few sites, none of them in an alloy, make the known error itself unsure, and three of them are complex ions, which we calculated in salts of our own choice. We haven't compared this nucleus's calculated couplings with measured ones.", "Spin–orbit coupling is left out, which can move the gradients at and beside Os. In our tests it moved some heavy elements' by next to nothing, and Bi's in Bi₂Se₃ by over half."], "values": {"sites": {"Os": {"isomer_shift_mm_per_s": -1.78, "quadrupole_coupling_mm_per_s": -13.35, "Vzz_1e21_V_per_m2": -18.7, "asymmetry": 0.79, "Vzz_axis": "at 32° to its shortest bond (to Os)"}}}, "structure": {"cell": {"a": 5.115, "c": 12.531}, "sites": [["Sc", "6c", 0, 0, 0.377], ["Ni", "3a", 0, 0, 0], ["Os", "9d", 0.5, 0, 0.5]], "relaxed_in": "r²SCAN", "starting_structure": "a calculated one from the Alexandria database"}, "ground_state": {"method": "r²SCAN", "program": "dft", "energy_above_hull_meV_per_atom": 0, "magnetic_order": "none"}, "notes_on_the_results": {"notes": ["By Löwdin's projections in the DFT code, Os's d orbitals hold 7.05 electrons, and dxy + dx²−y² − (dxz + dyz)/2 − dz² is +0.28, with z along the axis of Vzz. These counts move charge from anions to cations, so they compare only between sites with like neighbours, and to about 0.03 electron. A positive imbalance makes Vzz more positive, but uneven p orbitals, which aren't counted, often outweigh it."]}, "run_times": {"this_property": ["r²SCAN single point with electric field gradients (6 atoms, 16×16×16 k-mesh): 43 s on 4 vCPUs (Intel Xeon).", "r²SCAN single point with electric field gradients on a coarser k-mesh as a check (6 atoms, 2,000 k-points): 44 s on 4 vCPUs (Intel Xeon).", "r²SCAN single point (6 atoms, 1,024 k-points): 27 s on 4 vCPUs (Intel Xeon).", "Together these used 7.6 vCPU-minutes."]}}